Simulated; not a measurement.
{"formula": "NaTl2SbBr6", "space_group": "P2_1/c", "property": "Mössbauer parameters", "of": {"nucleus": "121Sb"}, "method": {"name": "r²SCAN+rVV10", "program": "dft", "known_error": "In our tests its isomer shifts missed 16 measured ones by 0.5 mm/s on average, and its quadrupole couplings missed 83 measured ones of various elements, three of them Sb's, by 10% in the median."}, "notes": ["The parameters are for atoms at rest. Velocities are for the γ ray of 37.13 keV. The coupling is eQVzz, for the ground level's tabulated quadrupole moment Q of −543 mb (Stone, IAEA, INDC(NDS)-0833, 2021).", "The isomer shift is against InSb, from the density at the nucleus by a straight line that is fitted to the measured shifts of 16 sites. In our tests that line put InSb itself at +0.47 mm/s, and not at zero. How well it ranks similar crystals hasn't been tested.", "Spin–orbit coupling is left out, which can move the gradients at and beside Tl and Sb. In our tests it moved some heavy elements' by next to nothing, and Bi's in Bi₂Se₃ by over half.", "The remaining notes are on the crystal's structure and ground state.", "Without spin–orbit coupling, the gap in r²SCAN+rVV10 of a halide of Tl or Pb is typically about 10% too narrow.", "With spin–orbit coupling a gap in r²SCAN+rVV10 is usually too narrow, so it needn't be nearer the real one than the gap without."], "structure": {"cell": {"a": 7.246, "b": 8.114, "c": 12.984, "beta": 122.99}, "sites": [["Na", "2a", 0, 0, 0], ["Tl", "4e", 0.2083, 0.0964, 0.7511], ["Sb", "2d", 0.5, 0, 0.5], ["Br", "4e", 0.128, 0.1785, 0.4518], ["Br", "4e", 0.2827, 0.6953, 0.451], ["Br", "4e", 0.3632, 0.0207, 0.2527]], "relaxed_in": "r²SCAN+rVV10", "starting_structure": "a calculated one from the Alexandria database"}, "values": {"sites": {"Sb": {"isomer_shift_mm_per_s": -9.83, "quadrupole_coupling_mm_per_s": 0.41, "Vzz_1e21_V_per_m2": -0.94, "asymmetry": 0.37, "Vzz_axis": "at 72° to its shortest bond (to Br)"}}}, "ground_state": {"method": "r²SCAN+rVV10", "program": "dft", "energy_above_hull_meV_per_atom": 14, "magnetic_order": "none"}, "notes_on_the_results": {"notes": ["By Löwdin's projections, Sb's valence shell holds 1.97 s and 2.08 p electrons, of which the p orbital along the axis of Vzz holds 0.70 electrons, and the two across it 0.69 each on average. These counts move charge from anions to cations, so they compare only between sites with like neighbours, and to about 0.03 electron. In our tests an imbalance of under 0.2 electron followed the gradient poorly. In a few test crystals an s electron was worth about −19 mm/s of shift, and a p electron +1."]}, "run_times": {"this_property": ["r²SCAN+rVV10 single point with electric field gradients (20 atoms, 72 k-points): 12 s on 16 vCPUs (Intel Xeon).", "r²SCAN+rVV10 single point (20 atoms, 72 k-points): 16 s on 16 vCPUs (Intel Xeon).", "Together these used 7.5 vCPU-minutes."]}}